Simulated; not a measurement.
{"material": "amorphous Y₀.₇P₀.₃O₁.₈ on GaN", "family": "amorphous insulators on GaN and silicon carbide", "design": {"channel": "GaN", "host": "Y", "guest": "P", "share": 0.3, "nitrogen": 0}, "what": "one periodic stack of amorphous Y₀.₇P₀.₃O₁.₈ and GaN(0001), with two interfaces", "formula": "Ga120Y28H18N120O81P12", "method": "Quenched from the melt with the learned potential PET-MAD, and partly relaxed in r²SCAN with the channel's inner planes held. The barriers use this stack's line-up, HSE06 edges for the channel, and dielectric-dependent PBE0 edges for the vibrating glass. The channel is two mirrored halves, whose backs are capped with hydrogen and face each other across a gap.", "check_against_measurements": {"summary": "Barriers for holes were compared with 18 photoemission values from three groups, mostly of simple oxides on GaN. A change of insulator within one group's values was 0.63 eV off, against 1.03 eV for predicting no change, but among the metal oxides alone it was hardly better than predicting no change. Barriers for electrons failed the same check (1.6 eV off, no better than no change), and oxynitrides, the interface's own dipole and the other properties are unchecked.", "properties": {"barrier for holes": {"bar": "missed, with an error in a change of 0.63 eV, where 0.5 was allowed and predicting no change gives 1.03", "least_change_taken_as_resolved": "0.65 eV"}}, "failed": {"barrier for electrons": "an error in a change of 1.63 eV, against a bar of 0.50 and 1.60 for predicting no change"}}, "known_limit": "Against 12 measured cases on GaN and SiC, ten of this method's conduction edges were within about 0.8 eV, as often high as low. MgO's was about 3 eV too low, and that of an oxide of Al and Ti 1.5 eV too high. So a change in the barrier for electrons between insulators was no better than predicting none.", "caveats": ["By our own rule, a cell is partly crystallised if its cations' strongest Bragg peak is over half a perfect crystal's. Glassy ones have 0.15 to 0.4 of it, and some lie between.", "The hybrid's gaps of these glasses can miss those of real films by about 2 eV either way. Silica's is 9.9 eV against a measured 8.9 (Afanas'ev and Stesmans, 2000), and MgO's barriers on GaN are 2.3 eV for holes and 0.1 for electrons, against a measured 1.2 and 2.8 (Supardan and colleagues, 2019)."], "quench_ps": 13.8, "partly_crystallised": false, "strongest_bragg_peak_of_the_cations": 0.325, "barriers_ev": {"electrons": 2.616, "holes": 1.289}, "r2scan_gap_at_one_k_point_ev": 1.911, "largest_force_left_ev_angstrom": 0.062, "structure_from_learned_potential": {"lattice_angstrom": [[9.567, 5.524, 0.0], [-9.567, 5.524, 0.0], [0.0, 0.0, 47.306]], "sites_fractional": [["Ga", 0.9999, 0.4991, 0.5941], ["Ga", 0.1643, 0.8273, 0.5962], ["Ga", 0.9979, 0.9953, 0.5945], ["Ga", 0.1561, 0.3268, 0.5942], ["Ga", 0.3334, 0.6584, 0.5961], ["Ga", 0.3295, 0.1635, 0.5946], ["Ga", 0.497, 0.4951, 0.5898], ["Ga", 0.6658, 0.835, 0.5924], ["Ga", 0.4977, 0.996, 0.5917], ["Ga", 0.665, 0.3323, 0.5905], ["Ga", 0.8312, 0.6629, 0.5899], ["Ga", 0.8302, 0.1628, 0.5873], ["N", 0.1693, 0.6645, 0.5809], ["N", 0.33, 0.9952, 0.581], ["N", 0.1629, 0.1629, 0.5801], ["N", 0.3277, 0.4919, 0.58], ["N", 0.496, 0.8281, 0.5799], ["N", 0.4959, 0.3273, 0.5786], ["N", 0.6645, 0.6679, 0.5791], ["N", 0.8336, 0.9957, 0.5785], ["N", 0.6606, 0.1641, 0.5781], ["N", 0.8336, 0.4974, 0.5785], ["N", 0.0004, 0.8294, 0.5801], ["N", 0.9956, 0.3328, 0.5784], ["Ga", 0.1675, 0.667, 0.5394], ["Ga", 0.3321, 0.9992, 0.539], ["Ga", 0.1663, 0.1664, 0.5389], ["Ga", 0.3315, 0.4991, 0.5385], ["Ga", 0.4986, 0.8317, 0.5384], ["Ga", 0.4986, 0.3315, 0.5376], ["Ga", 0.6666, 0.6675, 0.5376], ["Ga", 0.8342, 0.9984, 0.5375], ["Ga", 0.665, 0.1663, 0.537], ["Ga", 0.8345, 0.4996, 0.5376], ["Ga", 0.0015, 0.8338, 0.5386], ["Ga", 0.0009, 0.3348, 0.5376], ["N", 0.0, 0.5, 0.5247], ["N", 0.1667, 0.8333, 0.5247], ["N", 0.0, 0.0, 0.5247], ["N", 0.1667, 0.3333, 0.5247], ["N", 0.3333, 0.6667, 0.5247], ["N", 0.3333, 0.1667, 0.5247], ["N", 0.5, 0.5, 0.5247], ["N", 0.6667, 0.8333, 0.5247], ["N", 0.5, 0.0, 0.5247], ["N", 0.6667, 0.3333, 0.5247], ["N", 0.8333, 0.6667, 0.5247], ["N", 0.8333, 0.1667, 0.5247], ["Ga", 0.0, 0.5, 0.4833], ["Ga", 0.1667, 0.8333, 0.4833], ["Ga", 0.0, 0.0, 0.4833], ["Ga", 0.1667, 0.3333, 0.4833], ["Ga", 0.3333, 0.6667, 0.4833], ["Ga", 0.3333, 0.1667, 0.4833], ["Ga", 0.5, 0.5, 0.4833], ["Ga", 0.6667, 0.8333, 0.4833], ["Ga", 0.5, 0.0, 0.4833], ["Ga", 0.6667, 0.3333, 0.4833], ["Ga", 0.8333, 0.6667, 0.4833], ["Ga", 0.8333, 0.1667, 0.4833], ["N", 0.1667, 0.6667, 0.4698], ["N", 0.3333, 1.0, 0.4698], ["N", 0.1667, 0.1667, 0.4698], ["N", 0.3333, 0.5, 0.4698], ["N", 0.5, 0.8333, 0.4698], ["N", 0.5, 0.3333, 0.4698], ["N", 0.6667, 0.6667, 0.4698], ["N", 0.8333, 1.0, 0.4698], ["N", 0.6667, 0.1667, 0.4698], ["N", 0.8333, 0.5, 0.4698], ["N", 0.0, 0.8333, 0.4698], ["N", 1.0, 0.3333, 0.4698], ["Ga", 0.1667, 0.6667, 0.4284], ["Ga", 0.3333, 1.0, 0.4284], ["Ga", 0.1667, 0.1667, 0.4284], ["Ga", 0.3333, 0.5, 0.4284], ["Ga", 0.5, 0.8333, 0.4284], ["Ga", 0.5, 0.3333, 0.4284], ["Ga", 0.6667, 0.6667, 0.4284], ["Ga", 0.8333, 1.0, 0.4284], ["Ga", 0.6667, 0.1667, 0.4284], ["Ga", 0.8333, 0.5, 0.4284], ["Ga", 0.0, 0.8333, 0.4284], ["Ga", 1.0, 0.3333, 0.4284], ["N", 0.0, 0.5, 0.4149], ["N", 0.1667, 0.8333, 0.4149], ["N", 0.0, 0.0, 0.4149], ["N", 0.1667, 0.3333, 0.4149], ["N", 0.3333, 0.6667, 0.4149], ["N", 0.3333, 0.1667, 0.4149], ["N", 0.5, 0.5, 0.4149], ["N", 0.6667, 0.8333, 0.4149], ["N", 0.5, 0.0, 0.4149], ["N", 0.6667, 0.3333, 0.4149], ["N", 0.8333, 0.6667, 0.4149], ["N", 0.8333, 0.1667, 0.4149], ["Ga", 0.0, 0.5, 0.3735], ["Ga", 0.1667, 0.8333, 0.3735], ["Ga", 0.0, 0.0, 0.3735], ["Ga", 0.1667, 0.3333, 0.3735], ["Ga", 0.3333, 0.6667, 0.3735], ["Ga", 0.3333, 0.1667, 0.3735], ["Ga", 0.5, 0.5, 0.3735], ["Ga", 0.6667, 0.8333, 0.3735], ["Ga", 0.5, 0.0, 0.3735], ["Ga", 0.6667, 0.3333, 0.3735], ["Ga", 0.8333, 0.6667, 0.3735], ["Ga", 0.8333, 0.1667, 0.3735], ["N", 0.1667, 0.6667, 0.36], ["N", 0.3333, 1.0, 0.36], ["N", 0.1667, 0.1667, 0.36], ["N", 0.3333, 0.5, 0.36], ["N", 0.5, 0.8333, 0.36], ["N", 0.5, 0.3333, 0.36], ["N", 0.6667, 0.6667, 0.36], ["N", 0.8333, 1.0, 0.36], ["N", 0.6667, 0.1667, 0.36], ["N", 0.8333, 0.5, 0.36], ["N", 0.0, 0.8333, 0.36], ["N", 1.0, 0.3333, 0.36], ["H", 0.3333, 1.0, 0.3384], ["H", 0.1667, 0.1667, 0.3384], ["H", 0.3333, 0.5, 0.3384], ["H", 0.5, 0.8333, 0.3384], ["H", 0.6667, 0.6667, 0.3384], ["H", 0.6667, 0.1667, 0.3384], ["H", 0.8333, 0.5, 0.3384], ["H", 0.0, 0.8333, 0.3384], ["H", 1.0, 0.3333, 0.3384], ["Ga", 0.0064, 0.499, 0.0007], ["Ga", 0.1682, 0.8336, 0.0008], ["Ga", 0.009, 0.0064, 0.0001], ["Ga", 0.1726, 0.335, 0.0019], ["Ga", 0.3367, 0.6678, 0.0037], ["Ga", 0.3382, 0.1704, 0.9985], ["Ga", 0.5055, 0.5102, 0.9998], ["Ga", 0.6748, 0.8376, 0.9988], ["Ga", 0.506, 0.0041, 0.9972], ["Ga", 0.6717, 0.3375, 0.9982], ["Ga", 0.8437, 0.6748, 0.9978], ["Ga", 0.8389, 0.1676, 0.9984], ["N", 0.1688, 0.6687, 0.0143], ["N", 0.3369, 0.0009, 0.0121], ["N", 0.1758, 0.1718, 0.0141], ["N", 0.3378, 0.5027, 0.0153], ["N", 0.5054, 0.837, 0.0126], ["N", 0.5056, 0.339, 0.0126], ["N", 0.6779, 0.6729, 0.0127], ["N", 0.8385, 0.0032, 0.0136], ["N", 0.671, 0.1699, 0.0122], ["N", 0.8406, 0.5055, 0.0114], ["N", 0.005, 0.8363, 0.0137], ["N", 0.0029, 0.3324, 0.014], ["Ga", 0.1664, 0.667, 0.0555], ["Ga", 0.3344, 0.0006, 0.0541], ["Ga", 0.1681, 0.1671, 0.055], ["Ga", 0.3342, 0.4997, 0.0558], ["Ga", 0.502, 0.8351, 0.0545], ["Ga", 0.5007, 0.334, 0.054], ["Ga", 0.6686, 0.6679, 0.0543], ["Ga", 0.834, 0.0006, 0.0544], ["Ga", 0.6674, 0.1671, 0.0538], ["Ga", 0.8338, 0.5009, 0.054], ["Ga", 0.0, 0.8335, 0.0548], ["Ga", 0.9997, 0.3323, 0.055], ["N", 0.0, 0.5, 0.0684], ["N", 0.1667, 0.8333, 0.0684], ["N", 0.0, 0.0, 0.0684], ["N", 0.1667, 0.3333, 0.0684], ["N", 0.3333, 0.6667, 0.0684], ["N", 0.3333, 0.1667, 0.0684], ["N", 0.5, 0.5, 0.0684], ["N", 0.6667, 0.8333, 0.0684], ["N", 0.5, 0.0, 0.0684], ["N", 0.6667, 0.3333, 0.0684], ["N", 0.8333, 0.6667, 0.0684], ["N", 0.8333, 0.1667, 0.0684], ["Ga", 0.0, 0.5, 0.1098], ["Ga", 0.1667, 0.8333, 0.1098], ["Ga", 0.0, 0.0, 0.1098], ["Ga", 0.1667, 0.3333, 0.1098], ["Ga", 0.3333, 0.6667, 0.1098], ["Ga", 0.3333, 0.1667, 0.1098], ["Ga", 0.5, 0.5, 0.1098], ["Ga", 0.6667, 0.8333, 0.1098], ["Ga", 0.5, 0.0, 0.1098], ["Ga", 0.6667, 0.3333, 0.1098], ["Ga", 0.8333, 0.6667, 0.1098], ["Ga", 0.8333, 0.1667, 0.1098], ["N", 0.1667, 0.6667, 0.1233], ["N", 0.3333, 1.0, 0.1233], ["N", 0.1667, 0.1667, 0.1233], ["N", 0.3333, 0.5, 0.1233], ["N", 0.5, 0.8333, 0.1233], ["N", 0.5, 0.3333, 0.1233], ["N", 0.6667, 0.6667, 0.1233], ["N", 0.8333, 1.0, 0.1233], ["N", 0.6667, 0.1667, 0.1233], ["N", 0.8333, 0.5, 0.1233], ["N", 0.0, 0.8333, 0.1233], ["N", 1.0, 0.3333, 0.1233], ["Ga", 0.1667, 0.6667, 0.1647], ["Ga", 0.3333, 1.0, 0.1647], ["Ga", 0.1667, 0.1667, 0.1647], ["Ga", 0.3333, 0.5, 0.1647], ["Ga", 0.5, 0.8333, 0.1647], ["Ga", 0.5, 0.3333, 0.1647], ["Ga", 0.6667, 0.6667, 0.1647], ["Ga", 0.8333, 1.0, 0.1647], ["Ga", 0.6667, 0.1667, 0.1647], ["Ga", 0.8333, 0.5, 0.1647], ["Ga", 0.0, 0.8333, 0.1647], ["Ga", 1.0, 0.3333, 0.1647], ["N", 0.0, 0.5, 0.1782], ["N", 0.1667, 0.8333, 0.1782], ["N", 0.0, 0.0, 0.1782], ["N", 0.1667, 0.3333, 0.1782], ["N", 0.3333, 0.6667, 0.1782], ["N", 0.3333, 0.1667, 0.1782], ["N", 0.5, 0.5, 0.1782], ["N", 0.6667, 0.8333, 0.1782], ["N", 0.5, 0.0, 0.1782], ["N", 0.6667, 0.3333, 0.1782], ["N", 0.8333, 0.6667, 0.1782], ["N", 0.8333, 0.1667, 0.1782], ["Ga", 0.0, 0.5, 0.2196], ["Ga", 0.1667, 0.8333, 0.2196], ["Ga", 0.0, 0.0, 0.2196], ["Ga", 0.1667, 0.3333, 0.2196], ["Ga", 0.3333, 0.6667, 0.2196], ["Ga", 0.3333, 0.1667, 0.2196], ["Ga", 0.5, 0.5, 0.2196], ["Ga", 0.6667, 0.8333, 0.2196], ["Ga", 0.5, 0.0, 0.2196], ["Ga", 0.6667, 0.3333, 0.2196], ["Ga", 0.8333, 0.6667, 0.2196], ["Ga", 0.8333, 0.1667, 0.2196], ["N", 0.1667, 0.6667, 0.2331], ["N", 0.3333, 1.0, 0.2331], ["N", 0.1667, 0.1667, 0.2331], ["N", 0.3333, 0.5, 0.2331], ["N", 0.5, 0.8333, 0.2331], ["N", 0.5, 0.3333, 0.2331], ["N", 0.6667, 0.6667, 0.2331], ["N", 0.8333, 1.0, 0.2331], ["N", 0.6667, 0.1667, 0.2331], ["N", 0.8333, 0.5, 0.2331], ["N", 0.0, 0.8333, 0.2331], ["N", 1.0, 0.3333, 0.2331], ["H", 0.3333, 1.0, 0.2547], ["H", 0.1667, 0.1667, 0.2547], ["H", 0.3333, 0.5, 0.2547], ["H", 0.5, 0.8333, 0.2547], ["H", 0.6667, 0.6667, 0.2547], ["H", 0.6667, 0.1667, 0.2547], ["H", 0.8333, 0.5, 0.2547], ["H", 0.0, 0.8333, 0.2547], ["H", 1.0, 0.3333, 0.2547], ["Y", 0.1891, 0.6461, 0.6612], ["O", 0.5617, 0.7531, 0.692], ["O", 0.8447, 0.1662, 0.9594], ["O", 0.9073, 0.7831, 0.7487], ["Y", 0.4389, 0.539, 0.6708], ["O", 0.1792, 0.8921, 0.8424], ["O", 0.6754, 0.402, 0.7869], ["O", 0.0297, 0.021, 0.9627], ["O", 0.3111, 0.6419, 0.9637], ["O", 0.4442, 0.1247, 0.7019], ["O", 0.2982, 0.126, 0.8935], ["P", 0.6686, 0.0076, 0.6429], ["O", 0.3127, 0.1806, 0.7925], ["O", 0.0491, 0.4926, 0.962], ["Y", 0.72, 0.2125, 0.9307], ["O", 0.8761, 0.3341, 0.8965], ["P", 0.6618, 0.0871, 0.8188], ["O", 0.7087, 0.0528, 0.6729], ["Y", 0.1555, 0.1677, 0.6591], ["O", 0.1541, 0.813, 0.9594], ["O", 0.5282, 0.0021, 0.6331], ["O", 0.2062, 0.7373, 0.8096], ["O", 0.3306, 0.4113, 0.8408], ["P", 0.6756, 0.7536, 0.7112], ["O", 0.5376, 0.7295, 0.8948], ["P", 0.0223, 0.7558, 0.9389], ["O", 0.0028, 0.4943, 0.6327], ["O", 0.121, 0.6013, 0.7357], ["O", 0.2136, 0.3841, 0.7585], ["O", 0.6761, 0.3484, 0.9591], ["Y", 0.929, 0.2998, 0.6565], ["O", 0.8002, 0.6301, 0.6298], ["P", 0.9462, 0.8335, 0.7801], ["O", 0.8176, 0.8319, 0.695], ["Y", 0.8585, 0.0558, 0.7186], ["Y", 0.0661, 0.5288, 0.89], ["O", 0.5089, 0.5355, 0.9619], ["O", 0.287, 0.5725, 0.6941], ["O", 0.3434, 0.9816, 0.7461], ["Y", 0.826, 0.4975, 0.8218], ["O", 0.1413, 0.9783, 0.6817], ["O", 0.0006, 0.4622, 0.6925], ["O", 0.5235, 0.7362, 0.8341], ["Y", 0.3273, 0.9982, 0.9323], ["O", 0.0173, 0.6296, 0.8492], ["O", 0.1599, 0.8159, 0.6355], ["Y", 0.5078, 0.8765, 0.8693], ["O", 0.5771, 0.2089, 0.748], ["O", 0.6516, 0.5196, 0.8399], ["O", 0.296, 0.3379, 0.6858], ["Y", 0.7909, 0.2864, 0.7684], ["O", 0.3578, 0.1765, 0.9597], ["P", 0.4481, 0.2419, 0.8836], ["O", 0.2055, 0.5136, 0.9203], ["O", 0.1083, 0.9094, 0.7783], ["Y", 0.494, 0.7974, 0.9353], ["O", 0.8768, 0.697, 0.7968], ["Y", 0.4904, 0.3842, 0.8086], ["Y", 0.9606, 0.8065, 0.6611], ["P", 0.1674, 0.7455, 0.8405], ["O", 0.6874, 0.0468, 0.7891], ["O", 0.0686, 0.8799, 0.9176], ["O", 0.0092, 0.6893, 0.7002], ["O", 0.7867, 0.1368, 0.6259], ["Y", 0.8746, 0.1617, 0.8743], ["O", 0.0982, 0.3684, 0.8623], ["Y", 0.5776, 0.7744, 0.7897], ["O", 0.6657, 0.8756, 0.6319], ["O", 0.0695, 0.085, 0.7346], ["O", 0.322, 0.1539, 0.633], ["O", 0.9221, 0.2382, 0.7418], ["Y", 0.1209, 0.1772, 0.7778], ["O", 0.9857, 0.9695, 0.6327], ["Y", 0.7195, 0.5624, 0.7563], ["O", 0.5018, 0.0162, 0.8235], ["Y", 0.5236, 0.5823, 0.8634], ["O", 0.4663, 0.2315, 0.8525], ["O", 0.9985, 0.196, 0.6851], ["O", 0.671, 0.365, 0.6302], ["O", 0.1925, 0.3728, 0.9627], ["O", 0.305, 0.8296, 0.6873], ["P", 0.1695, 0.3225, 0.8402], ["O", 0.1217, 0.3388, 0.8105], ["P", 0.9921, 0.558, 0.7163], ["O", 0.3438, 0.6334, 0.6343], ["P", 0.1854, 0.5, 0.9521], ["O", 0.8543, 0.4805, 0.7324], ["O", 0.5008, 0.997, 0.958], ["Y", 0.152, 0.3659, 0.7156], ["O", 0.5384, 0.2128, 0.9049], ["Y", 0.3938, 0.767, 0.7217], ["O", 0.7025, 0.0368, 0.904], ["O", 0.6554, 0.5076, 0.6722], ["P", 0.6663, 0.4936, 0.6414], ["Y", 0.1753, 0.5395, 0.7814], ["O", 0.5633, 0.5755, 0.7819], ["O", 0.9046, 0.9397, 0.7892], ["Y", 0.5075, 0.3721, 0.9412], ["Y", 0.3171, 0.9897, 0.7971], ["O", 0.9574, 0.0453, 0.8937], ["O", 0.393, 0.8808, 0.9071], ["O", 0.6254, 0.6019, 0.7184], ["O", 0.0064, 0.6367, 0.9203], ["O", 0.7432, 0.2471, 0.821], ["Y", 0.3484, 0.0087, 0.6631], ["O", 0.6868, 0.8405, 0.7377], ["O", 0.2606, 0.7226, 0.8611], ["O", 0.6802, 0.8499, 0.96], ["O", 0.8907, 0.7114, 0.9569], ["O", 0.1036, 0.2976, 0.6313], ["Y", 0.1249, 0.9258, 0.7268], ["Y", 0.8689, 0.0005, 0.9377], ["O", 0.9572, 0.4666, 0.7897], ["O", 0.7144, 0.0282, 0.8425], ["O", 0.5353, 0.4968, 0.6286], ["O", 0.559, 0.9974, 0.7244], ["Y", 0.0981, 0.9971, 0.875], ["P", 0.4871, 0.0837, 0.7296], ["O", 0.4689, 0.3861, 0.8932], ["O", 0.1166, 0.1648, 0.844], ["O", 0.3871, 0.7183, 0.7672]]}, "structure_after_r2scan": {"lattice_angstrom": [[9.567, 5.524, 0.0], [-9.567, 5.524, 0.0], [0.0, 0.0, 47.306]], "sites_fractional": [["Ga", 0.9968, 0.4971, 0.5947], ["Ga", 0.1623, 0.826, 0.5966], ["Ga", 0.9952, 0.993, 0.5948], ["Ga", 0.1536, 0.3252, 0.5946], ["Ga", 0.3307, 0.6566, 0.5965], ["Ga", 0.3272, 0.1617, 0.5953], ["Ga", 0.4954, 0.4941, 0.5904], ["Ga", 0.6634, 0.8345, 0.5928], ["Ga", 0.4946, 0.9947, 0.5919], ["Ga", 0.6629, 0.3305, 0.5906], ["Ga", 0.8288, 0.6614, 0.5903], ["Ga", 0.8277, 0.1613, 0.5879], ["N", 0.1666, 0.6627, 0.5813], ["N", 0.3277, 0.9941, 0.5811], ["N", 0.1609, 0.1615, 0.5805], ["N", 0.3262, 0.4905, 0.5804], ["N", 0.4937, 0.8271, 0.5801], ["N", 0.4938, 0.3263, 0.5789], ["N", 0.6625, 0.6671, 0.5794], ["N", 0.8313, 0.9948, 0.5787], ["N", 0.6584, 0.1625, 0.5782], ["N", 0.8315, 0.4963, 0.5786], ["N", 0.9982, 0.8275, 0.5803], ["N", 0.9932, 0.3311, 0.5787], ["Ga", 0.1671, 0.6668, 0.5396], ["Ga", 0.3317, 0.9991, 0.5391], ["Ga", 0.1661, 0.1664, 0.5392], ["Ga", 0.3313, 0.4989, 0.5387], ["Ga", 0.4983, 0.8317, 0.5386], ["Ga", 0.4982, 0.3314, 0.5379], ["Ga", 0.6663, 0.6675, 0.5378], ["Ga", 0.834, 0.9984, 0.5377], ["Ga", 0.6648, 0.1662, 0.5371], ["Ga", 0.8344, 0.4996, 0.5377], ["Ga", 0.0013, 0.8335, 0.5387], ["Ga", 0.0006, 0.3347, 0.5379], ["N", 0.0, 0.5, 0.5247], ["N", 0.1667, 0.8333, 0.5247], ["N", 0.0, 0.0, 0.5247], ["N", 0.1667, 0.3333, 0.5247], ["N", 0.3333, 0.6667, 0.5247], ["N", 0.3333, 0.1667, 0.5247], ["N", 0.5, 0.5, 0.5247], ["N", 0.6667, 0.8333, 0.5247], ["N", 0.5, 0.0, 0.5247], ["N", 0.6667, 0.3333, 0.5247], ["N", 0.8333, 0.6667, 0.5247], ["N", 0.8333, 0.1667, 0.5247], ["Ga", 0.0, 0.5, 0.4833], ["Ga", 0.1667, 0.8333, 0.4833], ["Ga", 0.0, 0.0, 0.4833], ["Ga", 0.1667, 0.3333, 0.4833], ["Ga", 0.3333, 0.6667, 0.4833], ["Ga", 0.3333, 0.1667, 0.4833], ["Ga", 0.5, 0.5, 0.4833], ["Ga", 0.6667, 0.8333, 0.4833], ["Ga", 0.5, 0.0, 0.4833], ["Ga", 0.6667, 0.3333, 0.4833], ["Ga", 0.8333, 0.6667, 0.4833], ["Ga", 0.8333, 0.1667, 0.4833], ["N", 0.1667, 0.6667, 0.4698], ["N", 0.3333, 1.0, 0.4698], ["N", 0.1667, 0.1667, 0.4698], ["N", 0.3333, 0.5, 0.4698], ["N", 0.5, 0.8333, 0.4698], ["N", 0.5, 0.3333, 0.4698], ["N", 0.6667, 0.6667, 0.4698], ["N", 0.8333, 1.0, 0.4698], ["N", 0.6667, 0.1667, 0.4698], ["N", 0.8333, 0.5, 0.4698], ["N", 0.0, 0.8333, 0.4698], ["N", 1.0, 0.3333, 0.4698], ["Ga", 0.1667, 0.6667, 0.4284], ["Ga", 0.3333, 1.0, 0.4284], ["Ga", 0.1667, 0.1667, 0.4284], ["Ga", 0.3333, 0.5, 0.4284], ["Ga", 0.5, 0.8333, 0.4284], ["Ga", 0.5, 0.3333, 0.4284], ["Ga", 0.6667, 0.6667, 0.4284], ["Ga", 0.8333, 1.0, 0.4284], ["Ga", 0.6667, 0.1667, 0.4284], ["Ga", 0.8333, 0.5, 0.4284], ["Ga", 0.0, 0.8333, 0.4284], ["Ga", 1.0, 0.3333, 0.4284], ["N", 0.0, 0.5, 0.4149], ["N", 0.1667, 0.8333, 0.4149], ["N", 0.0, 0.0, 0.4149], ["N", 0.1667, 0.3333, 0.4149], ["N", 0.3333, 0.6667, 0.4149], ["N", 0.3333, 0.1667, 0.4149], ["N", 0.5, 0.5, 0.4149], ["N", 0.6667, 0.8333, 0.4149], ["N", 0.5, 0.0, 0.4149], ["N", 0.6667, 0.3333, 0.4149], ["N", 0.8333, 0.6667, 0.4149], ["N", 0.8333, 0.1667, 0.4149], ["Ga", 0.0, 0.5, 0.3735], ["Ga", 0.1667, 0.8333, 0.3735], ["Ga", 0.0, 0.0, 0.3735], ["Ga", 0.1667, 0.3333, 0.3735], ["Ga", 0.3333, 0.6667, 0.3735], ["Ga", 0.3333, 0.1667, 0.3735], ["Ga", 0.5, 0.5, 0.3735], ["Ga", 0.6667, 0.8333, 0.3735], ["Ga", 0.5, 0.0, 0.3735], ["Ga", 0.6667, 0.3333, 0.3735], ["Ga", 0.8333, 0.6667, 0.3735], ["Ga", 0.8333, 0.1667, 0.3735], ["N", 0.1667, 0.6667, 0.36], ["N", 0.3333, 1.0, 0.36], ["N", 0.1667, 0.1667, 0.36], ["N", 0.3333, 0.5, 0.36], ["N", 0.5, 0.8333, 0.36], ["N", 0.5, 0.3333, 0.36], ["N", 0.6667, 0.6667, 0.36], ["N", 0.8333, 1.0, 0.36], ["N", 0.6667, 0.1667, 0.36], ["N", 0.8333, 0.5, 0.36], ["N", 0.0, 0.8333, 0.36], ["N", 1.0, 0.3333, 0.36], ["H", 0.3333, 1.0, 0.3384], ["H", 0.1667, 0.1667, 0.3384], ["H", 0.3333, 0.5, 0.3384], ["H", 0.5, 0.8333, 0.3384], ["H", 0.6667, 0.6667, 0.3384], ["H", 0.6667, 0.1667, 0.3384], ["H", 0.8333, 0.5, 0.3384], ["H", 0.0, 0.8333, 0.3384], ["H", 1.0, 0.3333, 0.3384], ["Ga", 0.0071, 0.5012, 0.001], ["Ga", 0.1672, 0.8344, 0.001], ["Ga", 0.0088, 0.0082, 0.0006], ["Ga", 0.173, 0.3381, 0.0014], ["Ga", 0.3378, 0.67, 0.0025], ["Ga", 0.3381, 0.1727, 0.9993], ["Ga", 0.5059, 0.5107, 0.0005], ["Ga", 0.6731, 0.8381, 0.9988], ["Ga", 0.5044, 0.0057, 0.9976], ["Ga", 0.6702, 0.3399, 0.9988], ["Ga", 0.843, 0.6766, 0.9983], ["Ga", 0.8381, 0.1698, 0.9994], ["N", 0.1705, 0.6708, 0.0142], ["N", 0.3356, 0.002, 0.0123], ["N", 0.1756, 0.1751, 0.0142], ["N", 0.3379, 0.5054, 0.0151], ["N", 0.5047, 0.8388, 0.0126], ["N", 0.5051, 0.3402, 0.0134], ["N", 0.6779, 0.6748, 0.0131], ["N", 0.8375, 0.0041, 0.0138], ["N", 0.6697, 0.1716, 0.0125], ["N", 0.841, 0.5072, 0.0117], ["N", 0.0051, 0.8378, 0.014], ["N", 0.0038, 0.3347, 0.0142], ["Ga", 0.167, 0.6673, 0.0553], ["Ga", 0.3341, 0.0006, 0.0541], ["Ga", 0.1682, 0.1679, 0.055], ["Ga", 0.334, 0.5002, 0.0556], ["Ga", 0.5015, 0.835, 0.0543], ["Ga", 0.5005, 0.3341, 0.0544], ["Ga", 0.6687, 0.6683, 0.0544], ["Ga", 0.8336, 0.0005, 0.0545], ["Ga", 0.6669, 0.1672, 0.054], ["Ga", 0.8338, 0.5011, 0.054], ["Ga", 0.0, 0.8336, 0.0549], ["Ga", 0.0, 0.3326, 0.055], ["N", 0.0, 0.5, 0.0684], ["N", 0.1667, 0.8333, 0.0684], ["N", 0.0, 0.0, 0.0684], ["N", 0.1667, 0.3333, 0.0684], ["N", 0.3333, 0.6667, 0.0684], ["N", 0.3333, 0.1667, 0.0684], ["N", 0.5, 0.5, 0.0684], ["N", 0.6667, 0.8333, 0.0684], ["N", 0.5, 0.0, 0.0684], ["N", 0.6667, 0.3333, 0.0684], ["N", 0.8333, 0.6667, 0.0684], ["N", 0.8333, 0.1667, 0.0684], ["Ga", 0.0, 0.5, 0.1098], ["Ga", 0.1667, 0.8333, 0.1098], ["Ga", 0.0, 0.0, 0.1098], ["Ga", 0.1667, 0.3333, 0.1098], ["Ga", 0.3333, 0.6667, 0.1098], ["Ga", 0.3333, 0.1667, 0.1098], ["Ga", 0.5, 0.5, 0.1098], ["Ga", 0.6667, 0.8333, 0.1098], ["Ga", 0.5, 0.0, 0.1098], ["Ga", 0.6667, 0.3333, 0.1098], ["Ga", 0.8333, 0.6667, 0.1098], ["Ga", 0.8333, 0.1667, 0.1098], ["N", 0.1667, 0.6667, 0.1233], ["N", 0.3333, 1.0, 0.1233], ["N", 0.1667, 0.1667, 0.1233], ["N", 0.3333, 0.5, 0.1233], ["N", 0.5, 0.8333, 0.1233], ["N", 0.5, 0.3333, 0.1233], ["N", 0.6667, 0.6667, 0.1233], ["N", 0.8333, 1.0, 0.1233], ["N", 0.6667, 0.1667, 0.1233], ["N", 0.8333, 0.5, 0.1233], ["N", 0.0, 0.8333, 0.1233], ["N", 1.0, 0.3333, 0.1233], ["Ga", 0.1667, 0.6667, 0.1647], ["Ga", 0.3333, 1.0, 0.1647], ["Ga", 0.1667, 0.1667, 0.1647], ["Ga", 0.3333, 0.5, 0.1647], ["Ga", 0.5, 0.8333, 0.1647], ["Ga", 0.5, 0.3333, 0.1647], ["Ga", 0.6667, 0.6667, 0.1647], ["Ga", 0.8333, 1.0, 0.1647], ["Ga", 0.6667, 0.1667, 0.1647], ["Ga", 0.8333, 0.5, 0.1647], ["Ga", 0.0, 0.8333, 0.1647], ["Ga", 1.0, 0.3333, 0.1647], ["N", 0.0, 0.5, 0.1782], ["N", 0.1667, 0.8333, 0.1782], ["N", 0.0, 0.0, 0.1782], ["N", 0.1667, 0.3333, 0.1782], ["N", 0.3333, 0.6667, 0.1782], ["N", 0.3333, 0.1667, 0.1782], ["N", 0.5, 0.5, 0.1782], ["N", 0.6667, 0.8333, 0.1782], ["N", 0.5, 0.0, 0.1782], ["N", 0.6667, 0.3333, 0.1782], ["N", 0.8333, 0.6667, 0.1782], ["N", 0.8333, 0.1667, 0.1782], ["Ga", 0.0, 0.5, 0.2196], ["Ga", 0.1667, 0.8333, 0.2196], ["Ga", 0.0, 0.0, 0.2196], ["Ga", 0.1667, 0.3333, 0.2196], ["Ga", 0.3333, 0.6667, 0.2196], ["Ga", 0.3333, 0.1667, 0.2196], ["Ga", 0.5, 0.5, 0.2196], ["Ga", 0.6667, 0.8333, 0.2196], ["Ga", 0.5, 0.0, 0.2196], ["Ga", 0.6667, 0.3333, 0.2196], ["Ga", 0.8333, 0.6667, 0.2196], ["Ga", 0.8333, 0.1667, 0.2196], ["N", 0.1667, 0.6667, 0.2331], ["N", 0.3333, 1.0, 0.2331], ["N", 0.1667, 0.1667, 0.2331], ["N", 0.3333, 0.5, 0.2331], ["N", 0.5, 0.8333, 0.2331], ["N", 0.5, 0.3333, 0.2331], ["N", 0.6667, 0.6667, 0.2331], ["N", 0.8333, 1.0, 0.2331], ["N", 0.6667, 0.1667, 0.2331], ["N", 0.8333, 0.5, 0.2331], ["N", 0.0, 0.8333, 0.2331], ["N", 1.0, 0.3333, 0.2331], ["H", 0.3333, 1.0, 0.2547], ["H", 0.1667, 0.1667, 0.2547], ["H", 0.3333, 0.5, 0.2547], ["H", 0.5, 0.8333, 0.2547], ["H", 0.6667, 0.6667, 0.2547], ["H", 0.6667, 0.1667, 0.2547], ["H", 0.8333, 0.5, 0.2547], ["H", 0.0, 0.8333, 0.2547], ["H", 1.0, 0.3333, 0.2547], ["Y", 0.1792, 0.6399, 0.6614], ["O", 0.5464, 0.7567, 0.6869], ["O", 0.8399, 0.1702, 0.9607], ["O", 0.9142, 0.799, 0.7455], ["Y", 0.4283, 0.5321, 0.6702], ["O", 0.1524, 0.8859, 0.8454], ["O", 0.6578, 0.416, 0.7829], ["O", 0.0282, 0.0234, 0.9635], ["O", 0.3169, 0.6495, 0.9621], ["O", 0.378, 0.094, 0.7088], ["O", 0.2843, 0.143, 0.8987], ["P", 0.6602, 0.0061, 0.643], ["O", 0.2951, 0.2043, 0.7935], ["O", 0.0531, 0.5019, 0.9627], ["Y", 0.7044, 0.2066, 0.933], ["O", 0.8573, 0.3244, 0.8985], ["P", 0.6349, 0.0925, 0.819], ["O", 0.6959, 0.051, 0.6732], ["Y", 0.1461, 0.1611, 0.6589], ["O", 0.1503, 0.8138, 0.9597], ["O", 0.5195, 0.9994, 0.6333], ["O", 0.174, 0.7381, 0.8097], ["O", 0.3071, 0.4093, 0.8414], ["P", 0.6577, 0.7582, 0.7065], ["O", 0.5158, 0.7304, 0.8918], ["P", 0.0177, 0.7571, 0.9394], ["O", 0.9947, 0.4893, 0.6333], ["O", 0.1092, 0.6068, 0.7353], ["O", 0.2064, 0.3949, 0.7598], ["O", 0.6675, 0.3491, 0.9599], ["Y", 0.9223, 0.2939, 0.6572], ["O", 0.7968, 0.6268, 0.63], ["P", 0.9248, 0.8447, 0.7773], ["O", 0.8039, 0.8329, 0.6925], ["Y", 0.8622, 0.0517, 0.7207], ["Y", 0.0432, 0.519, 0.8903], ["O", 0.5118, 0.5338, 0.9629], ["O", 0.2768, 0.5629, 0.6942], ["O", 0.3362, 0.0009, 0.7564], ["Y", 0.8013, 0.5027, 0.8189], ["O", 0.1289, 0.9737, 0.6823], ["O", 0.9937, 0.447, 0.6942], ["O", 0.5018, 0.73, 0.8313], ["Y", 0.3186, 0.0028, 0.9327], ["O", 0.9864, 0.6225, 0.8495], ["O", 0.1587, 0.815, 0.636], ["Y", 0.47, 0.8624, 0.8654], ["O", 0.5704, 0.2208, 0.7449], ["O", 0.6228, 0.5161, 0.8361], ["O", 0.29, 0.3303, 0.6858], ["Y", 0.7754, 0.288, 0.7675], ["O", 0.3564, 0.1806, 0.9607], ["P", 0.4321, 0.2379, 0.8844], ["O", 0.1938, 0.5145, 0.9194], ["O", 0.0836, 0.9419, 0.782], ["Y", 0.5028, 0.8217, 0.9323], ["O", 0.8601, 0.7087, 0.794], ["Y", 0.4739, 0.4151, 0.8016], ["Y", 0.9518, 0.8004, 0.6621], ["P", 0.1358, 0.7378, 0.8407], ["O", 0.6702, 0.0522, 0.7903], ["O", 0.0646, 0.8812, 0.9183], ["O", 0.9946, 0.6709, 0.6958], ["O", 0.7799, 0.1356, 0.6264], ["Y", 0.8504, 0.1507, 0.8765], ["O", 0.074, 0.3567, 0.8638], ["Y", 0.5684, 0.7905, 0.7877], ["O", 0.6605, 0.8756, 0.6321], ["O", 0.0794, 0.1074, 0.7344], ["O", 0.316, 0.1483, 0.6337], ["O", 0.9133, 0.2261, 0.7461], ["Y", 0.0972, 0.1872, 0.7786], ["O", 0.9811, 0.9654, 0.6329], ["Y", 0.7146, 0.5734, 0.7513], ["O", 0.474, 0.0108, 0.8227], ["Y", 0.5017, 0.5774, 0.8621], ["O", 0.4252, 0.2016, 0.8538], ["O", 0.9901, 0.189, 0.686], ["O", 0.6672, 0.3604, 0.6301], ["O", 0.1944, 0.3811, 0.9623], ["O", 0.2925, 0.8218, 0.688], ["P", 0.1467, 0.3189, 0.8404], ["O", 0.0978, 0.3425, 0.8115], ["P", 0.9823, 0.5519, 0.715], ["O", 0.3356, 0.6282, 0.6345], ["P", 0.1867, 0.5081, 0.9514], ["O", 0.8445, 0.4785, 0.7312], ["O", 0.4967, 0.0034, 0.9582], ["Y", 0.1495, 0.3573, 0.716], ["O", 0.5245, 0.2081, 0.9051], ["Y", 0.384, 0.7569, 0.7213], ["O", 0.6929, 0.0271, 0.9091], ["O", 0.6579, 0.4979, 0.6727], ["P", 0.6643, 0.4893, 0.6416], ["Y", 0.1581, 0.5488, 0.7807], ["O", 0.5634, 0.6004, 0.7756], ["O", 0.8556, 0.9332, 0.782], ["Y", 0.5012, 0.3735, 0.9405], ["Y", 0.2894, 0.0149, 0.804], ["O", 0.9416, 0.0394, 0.8946], ["O", 0.3834, 0.891, 0.9052], ["O", 0.6038, 0.6056, 0.7142], ["O", 0.9966, 0.6356, 0.9211], ["O", 0.7059, 0.2516, 0.8199], ["Y", 0.3357, 0.0006, 0.6644], ["O", 0.664, 0.843, 0.7331], ["O", 0.23, 0.7107, 0.8604], ["O", 0.6752, 0.8511, 0.9602], ["O", 0.8881, 0.7152, 0.9579], ["O", 0.0995, 0.296, 0.6319], ["Y", 0.1465, 0.9593, 0.728], ["Y", 0.8659, 0.0057, 0.9392], ["O", 0.9364, 0.4669, 0.7891], ["O", 0.6855, 0.0389, 0.8442], ["O", 0.5328, 0.4938, 0.6295], ["O", 0.5219, 0.9885, 0.7271], ["Y", 0.093, 0.0074, 0.877], ["P", 0.4599, 0.0802, 0.7342], ["O", 0.4719, 0.3913, 0.8916], ["O", 0.0961, 0.1607, 0.8431], ["O", 0.3707, 0.72, 0.7669]]}, "definitions": "The barrier for holes is the channel's valence edge less the insulator's, and that for electrons is the insulator's conduction edge less the channel's. By our own rule, the glass's valence edge passes over one filled level for every 20 anions, which in oxides usually puts it 0.2 to 0.7 eV under the highest, and with nitrogen can put it further. Its conduction edge passes over up to as many empty levels that are spread over fewer than ten atoms.", "run_times": ["r²SCAN and HSE06 on the channel's crystal (4 atoms): 11 s on 16 vCPUs (Intel Xeon).", "melt, quench and vibrations of the glass with PET-MAD, 6 runs (101 atoms): 1,452 to 2,289 s each on 4 vCPUs (AMD EPYC).", "r²SCAN relaxation of the glass in the DFT code, 6 runs (101 atoms): 129 to 437 s each on 16 vCPUs (AMD EPYC).", "levels of the glass in the DFT code, once with HSE06 and twice with dielectric-dependent PBE0, 6 runs (101 atoms): 184 to 382 s each on 16 vCPUs (AMD EPYC).", "melt and quench of the insulator on the channel with PET-MAD, 10 runs (289 atoms): 930 to 1,934 s each on 16 vCPUs (AMD EPYC, Intel Xeon).", "r²SCAN relaxation of the stack in the DFT code, 10 runs (379 atoms): 433 to 1,016 s each on 16 vCPUs (AMD EPYC, Intel Xeon)."]}